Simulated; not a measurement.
{"formula": "LuNbO4", "space_group": "I4_1/a", "property": "point defect", "of": {"defect": "interstitial Lu"}, "method": {"name": "r²SCAN supercell at one k-point, searched from several starting structures in PBEsol, corrected for its size, and set against HSE06's band edges", "program": "VASP 6.6.1, with our DFT code for the band edges and the permittivity, and pydefect 0.10.1 for the correction"}, "notes": ["Charges from +3 to −1 were calculated, in a supercell of 60 atoms whose images lie 9.8 Å apart. There, at one mean-value k-point, away from Γ, VASP relaxed 14 defect structures with PBEsol, and then, with r²SCAN, the best at each charge that the defect held. A relaxation stops, often at its first step in the second functional, once it is predicted to gain under 4 meV more in the first or 8 meV in the second, and that gain is counted. One that runs out of steps may have up to 50 meV left. The size correction (after Kumagai and Oba) uses a static permittivity of 15 to 23 by axis.", "The remaining notes are on the crystal's structure and ground state.", "In a wide-gap oxide of Ti, V, Nb, Ta, Mo or W, the gap in r²SCAN is typically 0 to 15% below the measured edge of absorption, by our tests."], "caution": "Some of these results are doubtful; see the notes after them.", "values": {"host_band_gap_eV": 5.35, "stable_charges": [3, 2, 1, 0, -1], "transition_levels": [{"charges": "+3/+2", "above_valence_band_eV": 3.45, "below_conduction_band_eV": 1.9}, {"charges": "+2/+1", "above_valence_band_eV": 3.74, "below_conduction_band_eV": 1.61}, {"charges": "+1/0", "above_valence_band_eV": 4.32, "below_conduction_band_eV": 1.04}, {"charges": "0/-1", "above_valence_band_eV": 4.77, "below_conduction_band_eV": 0.58}], "formation_energy_with_fermi_level_at_valence_band_top_eV": {"+3": -5.58, "+2": -2.13, "+1": 1.61, "0": 5.92, "-1": 10.7}, "formation_energy_with_fermi_level_in_mid_gap_eV": 2.44, "growth_for_these_energies": {"favours_the_defect": "most", "chemical_potentials_from_elements_at_0_K_eV": {"Lu": -3.2}, "in_equilibrium_with": ["solid Lu₂O₃ from the Materials Project", "solid NbO from the Materials Project"]}, "opposite_growth": {"chemical_potentials_from_elements_at_0_K_eV": {"Lu": -8.78}, "in_equilibrium_with": ["O₂ gas at 1000 K and 1 bar", "solid Nb₂O₅ from the Materials Project"], "adds_to_formation_energy_eV": 5.58}, "unpaired_electrons": {"+3": 0, "+2": 1, "+1": 2, "0": 1, "-1": 0}, "capture_of_a_carrier": {"charge_before": 2, "captures": "hole", "zero_phonon_line_eV": 3.45, "relaxation_energy_eV": 0.97, "mean_phonon_energy_meV": 65, "huang_rhys_factor": 14.8, "classical_barrier_to_nonradiative_capture_eV": 1.59, "emission_peak_if_radiative_eV": 2.48, "emission_width_at_300_K_eV": 0.64}}, "structure": {"origin_choice": 2, "cell": {"a": 5.134, "c": 10.816}, "sites": [["Lu", "4a", 0, 0.25, 0.125], ["Nb", "4b", 0, 0.25, 0.625], ["O", "16f", 0.1828, 0.0024, 0.2845]], "relaxed_in": "r²SCAN", "starting_structure": "a guess, made by putting other elements into another crystal's structure, and relaxing or resizing it with learned potentials"}, "ground_state": {"method": "r²SCAN", "program": "our DFT code", "energy_above_hull_meV_per_atom": 0, "magnetic_order": "none"}, "notes_on_the_results": {"notes": ["Aligned by the mean electrostatic potential, HSE06's valence-band top lies 0.72 eV below r²SCAN's, and its conduction-band bottom 0.46 eV above r²SCAN's, whose gap is 4.16 eV with the supercell's settings. Unless it is said below, a deep level stays put while those edges move, so its depth changes by that edge's shift.", "At a charge of +3, it has 6 O at 2.10 to 2.20 Å. At a charge of +2, with one unpaired electron and 73% of the atoms' spin on one Nb, it has 6 O at 2.15 to 2.17 Å. At a charge of +1, with two unpaired electrons and 76% of the atoms' spin on two Nb, it has 6 O at 2.14 to 2.25 Å. At a charge of 0, with one unpaired electron and 77% of the atoms' spin on one Nb, it has 8 O at 2.21 to 2.60 Å. At a charge of −1, it has 8 O at 2.22 to 2.62 Å.", "From its element at 0 K, whatever else that would form, it costs 3.20 eV less.", "At a charge of +2 the defect can capture a hole from the valence-band top, which frees 3.45 eV. The atoms then move, by 3.0 amu^½ Å in mass-weighted distance, and give 0.97 eV to phonons, so the emission peaks at 2.48 eV. Of that relaxation, 0.33 eV is the correction for the cell's size, mostly for the ions' polarisation beyond it. The motion and its forces are only those within the cell. By the forces that set off that motion, the phonons' mean energy is 65 meV, and so the Huang–Rhys factor is 15. That makes the band 0.59 eV wide at half its height in the cold, and 0.64 eV at 300 K. The two states' parabolas cross 1.6 eV up, which is the classical barrier to capture without light. Any error in HSE06's gap passes into these energies. Stiff modes rule the phonons' mean energy, so the Huang–Rhys factor is a lower bound. The hole is taken from its band's edge, though by this method it first traps itself in this crystal, by 0.35 eV, which would lower the zero-phonon line by as much. In our tests in GaN, this method's emission peaks were 0.15 to 0.9 eV too low.", "O₂ is taken as no richer than at 1000 K and 1 bar, and all else is at 0 K. With the Fermi level less than 1.86 eV above the valence-band top its energy is below zero, so it would form until it had pushed the Fermi level back.", "By this method, the last electron at a charge of −1 is bound hardly more deeply, if at all, than one that traps itself in the perfect crystal, which gains 0.67 eV with its self-interaction avoided. So it may belong or pass to the host, and that charge may not be stable. Each charge's spin was chosen at a k-point that splits degenerate levels, and in PBEsol unless another came close there, so a higher one may be the true one. Only its likeliest places were calculated, so a lower one may have been missed. Only the nearest neighbours are listed, so longer bonds may be left out. In such a compound of Nb, HSE06's gap may be too wide as well as too narrow, and the levels' depths err with it. The edges' error also passes into the formation energies of charged states, and of those with a shallow or localised carrier.", "Another form of this crystal is 2 meV per atom lower, so this one may be unstable to a distortion that this supercell can't hold."], "on_the_method": {"known_error": "This sort of defect wasn't checked systematically, but donors' levels deeper than 0.1 eV were 0.4 eV from measured ones on average, and anion vacancies' 0.6 eV; formation energies were 0.5 eV off for Schottky and Frenkel pairs, nearly all in halides, and a like calculation of neutral oxygen vacancies was 0.8 eV off."}}, "run_times": {"this_property": ["Our DFT code, r²SCAN single point (12 atoms, 75 k-points): 7 s on 4 vCPUs (AMD EPYC).", "Our DFT code, HSE06 single point with band energies (12 atoms, 32 k-points, bands at 2 k-points): 26 s on 16 vCPUs (AMD EPYC).", "Our DFT code, r²SCAN single point with band energies (12 atoms, 128 k-points, bands at 4 k-points): 8 s on 4 vCPUs (AMD EPYC).", "Our DFT code, r²SCAN DFPT Γ-point phonons, permittivity and Born charges with their ground state (12 atoms, 75 k-points, further k-points of its own for the field's response): 24 s on 16 vCPUs (AMD EPYC).", "pydefect, finite-size charge corrections, 19 runs: 2 to 3 s each on 4 vCPUs (AMD EPYC), summing to 43 s.", "Its runs, timed or not, include those on the perfect crystal, and any on an element, but not those behind its hull of competing phases."]}}